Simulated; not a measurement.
{"formula": "Sr2HfNbO6", "space_group": "C2/m", "property": "magnetic ground state among collinear orders", "method": {"name": "r²SCAN", "program": "dft", "known_error": "On oxides and halides that come out as metals without a U in our tests, it told rightly whether a magnet has a net moment or is an antiferromagnet in 25 of 44, and gave moments to 32 of 38 that have no magnetic order. Its competing phases and elements may have used any of our builds. Put on one zero, their energies agreed within 0.13 meV per atom in nine of ten, but about one magnetic run in fifty ended in another state."}, "notes": ["The moments are spins alone, and a site's is that within a sphere whose radius is about 0.4 of its atom's shortest bond.", "The values with spin–orbit coupling rest on a further run, with no atom moved and the spins started along c. All the others leave it out.", "Without a U, r²SCAN can turn an insulating oxide or halide with moments into a metal.", "r²SCAN can give a metal moments that are too large, or that the real one lacks, and can choose the wrong order."], "caution": "Some of these results are doubtful; see the notes after them.", "structure": {"cell": {"a": 9.924, "b": 5.744, "c": 5.778, "beta": 125.5}, "sites": [["Sr", "4i", 0.2493, 0, 0.7434], ["Hf", "2a", 0, 0, 0], ["Nb", "2d", 0, 0.5, 0.5], ["O", "4i", 0.2532, 0, 0.1901], ["O", "8j", 0.0338, 0.2523, 0.2864]], "relaxed_in": "r²SCAN", "starting_structure": "a calculated one from the Alexandria database"}, "values": {"magnetic_order": "antiferromagnetic", "kind_of_order_is_decided_in_this_method": false, "net_moment_μB_per_formula_unit": 0.0, "site_moments_μB": {"Nb": [0.26, -0.26]}, "with_spin_orbit": {"sizes_of_spin_moments_μB": {"Nb": 0.26}}, "without_it_on_the_same_k_points": {"sizes_of_spin_moments_μB": {"Nb": 0.27}}, "list_of_orders": [{"order": "parallel spins", "energy_meV_per_magnetic_atom": -26}, {"order": "the ground state's order (spins opposed in 2/5 of the Nb–Nb pairs at 5.74 Å and all at 5.77 Å)", "energy_meV_per_magnetic_atom": -10.8}, {"order": "spins opposed in 3/5 of the Nb–Nb pairs at 5.74 Å and none at 5.77 Å", "energy_meV_per_magnetic_atom": -8.8}, {"order": "spins opposed in 3/5 of the Nb–Nb pairs at 5.74 Å and all at 5.77 Å", "energy_meV_per_magnetic_atom": -4.3}, {"order": "no moments", "energy_meV_per_magnetic_atom": 0}]}, "ground_state": {"method": "r²SCAN", "program": "dft", "energy_above_hull_meV_per_atom": 43}, "notes_on_the_results": {"notes": ["By their coarse meshes of k-points, the list's energies can be several meV off.", "The magnetic order is undecided, since the runs disagree on how the lowest states rank. One of them has a net moment of 0.9 μB per formula unit, and the values are for another. Spins are opposed in 2/5 of the Nb–Nb pairs at 5.74 Å and in all at 5.78 Å. The spins form alternating (001) layers, 4.7 Å apart.", "This is the lowest state found from ten collinear starts. The list's distances and energies, per Nb, are from rougher runs with fewer k-points, on the structure relaxed from parallel spins. With the two compared states relaxed and with the full k-points, this state lies 11.5 meV per Nb below the state without moments."]}}